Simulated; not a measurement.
{"formula": "MnAl2I6Cl2", "space_group": "C2/m", "property": "electric field gradients and quadrupole couplings", "method": {"name": "r²SCAN+U+rVV10 (U = 1.7 eV on Mn)", "program": "dft", "known_error": "In our tests on 74 crystals, none a known magnet or with a U, 83 quadrupole couplings lay typically 10% from the measured ones, but small ones can be far off, and in four salts with nearly degenerate d orbitals Fe's Mössbauer splittings were mostly 1.6 to 3 times too large."}, "notes": ["The gradients are for atoms at rest. Vzz is the tensor's principal value of largest size. A coupling is the size of eQVzz/h, for the isotope's tabulated quadrupole moment Q (Stone, IAEA, INDC(NDS)-0833, 2021). A site's number counts its element's sites in the structure's order.", "Spin–orbit coupling is left out, which can move the gradients at and beside I. In our tests it moved some heavy elements' by next to nothing, and Bi's in Bi₂Se₃ by over half.", "The gradients are those of the magnetic state, whose order, uneven filling of the orbitals or slight distortion can give a site a gradient or an asymmetry that the structure's symmetry forbids. Where it makes a site's atoms differ, the largest is given. An NQR line leaves out the hyperfine field of that order, which would split it.", "The remaining notes are on the crystal's structure and ground state.", "In our tests on five chlorides and bromides, the gap in r²SCAN with a U was up to 1.5 eV too narrow.", "r²SCAN+U+rVV10 can choose the wrong magnetic order, or give one to a crystal that really has none."], "caution": "Some of these results are doubtful; see the notes after them.", "structure": {"cell": {"a": 12.982, "b": 9.846, "c": 6.328, "beta": 96.54}, "sites": [["Mn", "2a", 0, 0, 0], ["Al", "4i", 0.1957, 0, 0.6266], ["I", "4i", 0.3863, 0, 0.7344], ["I", "8j", 0.1053, 0.2047, 0.7761], ["Cl", "4i", 0.1684, 0, 0.2807]], "relaxed_in": "r²SCAN+U+rVV10 (U = 1.7 eV on Mn)", "starting_structure": "a calculated one from the Open Quantum Materials Database"}, "values": {"sites": {"Mn": {"Vzz_1e21_V_per_m2": 2.43, "asymmetry": 0.09, "isotope": "55Mn", "quadrupole_coupling_size_MHz": 19.4, "highest_NQR_line_MHz": 5.81}, "Al": {"Vzz_1e21_V_per_m2": -1.01, "asymmetry": 0.65, "isotope": "27Al", "quadrupole_coupling_size_MHz": 3.59, "highest_NQR_line_MHz": 1.01}, "I1": {"Vzz_1e21_V_per_m2": 49.4, "asymmetry": 0.04, "isotope": "127I", "quadrupole_coupling_size_MHz": 821, "highest_NQR_line_MHz": 246}, "I2": {"Vzz_1e21_V_per_m2": -37.2, "asymmetry": 0.9, "isotope": "127I", "quadrupole_coupling_size_MHz": 619, "highest_NQR_line_MHz": 166}, "Cl": {"Vzz_1e21_V_per_m2": 13.2, "asymmetry": 0.31, "Vzz_axis": "towards a neighbouring Al", "isotope": "35Cl", "quadrupole_coupling_size_MHz": 26.2, "highest_NQR_line_MHz": 13.3}}}, "ground_state": {"method": "r²SCAN+U+rVV10", "program": "dft", "energy_above_hull_meV_per_atom": 18, "magnetic_order": "antiferromagnetic", "kind_of_order_is_decided_in_this_method": false}, "notes_on_the_results": {"notes": ["By Löwdin's projections, Cl's p orbital along the axis of Vzz holds 1.69 electrons, and the two across it 1.91 each on average. These counts move charge from anions to cations, so they compare only between sites with like neighbours, and to about 0.03 electron. In our tests such counts followed large changes of a gradient, but not always those of about 10%.", "Where the asymmetry is near 1, Vzz's sign and axis say little.", "The remaining notes are on the crystal's structure and ground state.", "The magnetic order is undecided, since the lowest states are too close to rank with confidence.", "The gap depends on the order: in r²SCAN+U+rVV10 and on the same k-points, another state, with a net moment of 5.0 μB per formula unit, has a gap that is 0.07 eV narrower."]}, "run_times": {"this_property": ["r²SCAN+U+rVV10 single point with electric field gradients (22 atoms, 48 k-points, spin-polarised): 49 s on 16 vCPUs (AMD EPYC).", "r²SCAN+U+rVV10 single point (22 atoms, 48 k-points, spin-polarised): 1.9 min on 16 vCPUs (Intel Xeon).", "Together these used 44 vCPU-minutes."]}}